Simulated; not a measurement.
{"formula": "AgGaSnSe4", "space_group": "I-4", "property": "refractive index and optical absorption", "method": {"name": "r²SCAN+rVV10 by independent particles, moved to HSE06's gap, without excitons, local fields, phonons or spin–orbit coupling", "program": "dft", "known_error": "In our tests on 54 crystals with direct gaps over 1.2 eV, it missed the refractive index measured below the gap by 3% on average, while Abbe numbers were about a quarter too high, and absorption near the edge was often only half the measured."}, "notes": ["The onsets share the error of HSE06's gap. In our tests on 80 compounds of Cu or Ag, HSE06 missed the measured gap by 0.35 eV on average, and was usually too narrow.", "The remaining notes are on the crystal's structure and ground state.", "r²SCAN+rVV10 puts Cu's and Ag's filled d levels too high, so such a compound's gap is typically 0.6 to 1.1 eV too narrow, and can close."], "caution": "Some of these results are doubtful; see the notes after them.", "structure": {"cell": {"a": 5.878, "c": 10.817}, "sites": [["Ag", "2a", 0, 0, 0], ["Ga", "2c", 0, 0.5, 0.25], ["Sn", "2b", 0, 0, 0.5], ["Se", "8g", 0.2379, 0.2498, 0.6432]], "relaxed_in": "r²SCAN+rVV10", "starting_structure": "a calculated one from the Materials Project"}, "values": {"refractive_index_at_long_wavelengths": 2.74, "electronic_permittivity": 7.48, "refractive_index_at_589_nm": 3.19, "refractive_index_at_589_nm_by_polarisation": {"across c": 3.17, "along c": 3.22}, "birefringence_at_long_wavelengths": 0.017, "birefringence_at_589_nm": 0.046, "abbe_number": null, "onset_of_direct_absorption_at_1_per_μm_eV": 1.87, "onset_above_band_gap_eV": 0.03, "onset_of_direct_absorption_at_10_per_μm_eV": 2.64, "direct_absorption_at_589_nm_per_μm": 3.2, "efficiency_of_an_ideal_solar_cell_0.5_μm_thick_by_direct_absorption_percent": 24.6}, "ground_state": {"method": "r²SCAN+rVV10", "program": "dft", "energy_above_hull_meV_per_atom": 11, "magnetic_order": "none"}, "notes_on_the_results": {"notes": ["Every transition is moved up by 0.53 eV, which makes the least direct gap 1.83 eV, as in HSE06. That is also its band gap.", "The transition across r²SCAN+rVV10's least direct gap, at Γ, is allowed: its Kane energy 2|p|²/m is 5.59 eV, as a mean over polarisations (8.4 across c and 0.00 along c). That is summed over the 2 transitions within about 0.03 eV of the lowest.", "Some polarisation reaches 1 per μm at 1.85 eV, and at 2.12 eV all of them do, a spread of 0.27 eV. By axis, it is first reached at 1.85 eV across c and 2.12 eV along c.", "Up to 9 eV, the mean ε₂, smoothed, has peaks of 9.2 at 2.9 eV and 10 at 5.7 eV.", "Light of 589 nm lies above the direct gap, so the index there is the real part of a complex one, which we haven't tested and which can change fast with the wavelength. The mean index rises by 0.3234 from 656 to 486 nm, for an Abbe number of 6.8, which doesn't count, since the crystal absorbs at or near those wavelengths.", "Sunlight (AM1.5G) offers 18.7 mA/cm² above the band gap of 1.83 eV, of which a film 500 nm thick on a mirror, with no reflection at its front, absorbs 17.4. With only the radiative loss of a perfect absorber with that gap, a film's efficiency would be 24.6%.", "Spin–orbit coupling, which is left out, narrows the least direct gap by 0.12 eV, and may move the onsets by as much."]}, "run_times": {"this_property": ["HSE06 single point with band energies (7 atoms, 75 k-points, bands at 4 k-points): 31 s on 16 vCPUs (AMD EPYC).", "r²SCAN+rVV10 single point with independent-particle optics, 2 runs (7 atoms, 5×5×5 k-mesh): 27 s (1 k-point for the optics, 12 empty bands) and 2.4 min (35 empty bands) on 4 vCPUs (AMD EPYC).", "Together these used 20 vCPU-minutes."]}}